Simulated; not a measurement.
{"formula": "K2LaPuO6", "space_group": "Fm-3m", "property": "electric field gradients and quadrupole couplings", "method": {"name": "r²SCAN+U (U = 1 eV on Pu)", "program": "dft", "known_error": "In our tests on 74 crystals, none a known magnet or with a U, 83 quadrupole couplings lay typically 10% from the measured ones, but small ones can be far off, and in four salts with nearly degenerate d orbitals Fe's Mössbauer splittings were mostly 1.6 to 3 times too large."}, "notes": ["The gradients are for atoms at rest. Vzz is the tensor's principal value of largest size. A coupling is the size of eQVzz/h, for the isotope's tabulated quadrupole moment Q (Stone, IAEA, INDC(NDS)-0833, 2021).", "Spin–orbit coupling is left out, which can move the gradients at and beside Pu. In our tests it moved some heavy elements' by next to nothing, and Bi's in Bi₂Se₃ by over half.", "The gradients are those of the magnetic state, whose order, uneven filling of the orbitals or slight distortion can give a site a gradient or an asymmetry that the structure's symmetry forbids. Where it makes a site's atoms differ, the largest is given. An NQR line leaves out the hyperfine field of that order, which would split it.", "The remaining notes are on the crystal's structure and ground state.", "With spin–orbit coupling a gap in r²SCAN+U is usually too narrow, so it needn't be nearer the real one than the gap without.", "r²SCAN+U can choose the wrong magnetic order, or give one to a crystal that really has none."], "caution": "The crystal's structure or ground state is in some doubt; see the notes after the results.", "values": {"sites": {"K": {"Vzz_1e21_V_per_m2": 0.0}, "La": {"Vzz_1e21_V_per_m2": -0.044, "asymmetry": 0.0, "isotope": "139La", "quadrupole_coupling_size_MHz": 0.22, "highest_NQR_line_MHz": 0.047}, "Pu": {"Vzz_1e21_V_per_m2": 0.0}, "O": {"Vzz_1e21_V_per_m2": 4.69, "asymmetry": 0.0, "Vzz_axis": "along ⟨100⟩ (towards a neighbouring Pu)", "isotope": "17O", "quadrupole_coupling_size_MHz": 2.9, "highest_NQR_line_MHz": 0.871}}}, "structure": {"cell": {"a": 8.746}, "sites": [["K", "8c", 0.25, 0.25, 0.25], ["La", "4a", 0, 0, 0], ["Pu", "4b", 0.5, 0.5, 0.5], ["O", "24e", 0.2712, 0, 0]], "relaxed_in": "r²SCAN+U (U = 1 eV on Pu)", "starting_structure": "a calculated one from the Alexandria database"}, "ground_state": {"method": "r²SCAN+U", "program": "dft", "energy_above_hull_meV_per_atom": 13, "magnetic_order": "antiferromagnetic"}, "notes_on_the_results": {"notes": ["Among the atoms of O, Vzz lies along 3 different directions.", "By Löwdin's projections, O's p orbital along the axis of Vzz holds 1.48 electrons, and the two across it 1.66 each on average. These counts move charge from anions to cations, so they compare only between sites with like neighbours, and to about 0.03 electron. In our tests an imbalance of under 0.2 electron followed the gradient poorly.", "The remaining notes are on the crystal's structure and ground state.", "The ground state's moments on plutonium are the spins alone, without the orbital moments that spin–orbit coupling brings. The real moments on plutonium, and their order, may be quite different, or they may vanish.", "The electrons with a U may settle in several states, and this is the lowest that a search found in this cell."]}, "run_times": {"this_property": ["r²SCAN+U single point with electric field gradients (20 atoms, 108 k-points, spin-polarised): 7 s on 16 vCPUs (AMD EPYC).", "r²SCAN+U single point (20 atoms, 108 k-points, spin-polarised): 19 s on 16 vCPUs (AMD EPYC).", "Together these used 6.9 vCPU-minutes."]}}